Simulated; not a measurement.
{"material": "amorphous SiO₂/largely crystalline HfO₂ with an oxide layer of 75% Zr and 25% Nd", "family": "dipole layers between amorphous silica and largely crystalline hafnia", "design": {"dopant": "Zr", "codopant": "Nd", "share": 25}, "added_cations_1e14_per_cm2": {"Nd": 1.81, "Zr": 5.44}, "method": "Learned potentials made this structure. NEP89 quenched the two films, and PET-MAD relaxed them, and then, with every mass set to 25 u, melted the middle of the stack at 5000 K, held it at 3200 K for 4.5 ps, cooled it to 1400 K in 9 ps and then to 100 K, and relaxed it. r²SCAN in our DFT code at 500 eV (PAW, Γ point, dipole correction) then relaxed it for up to 12 steps, towards 0.12 eV/Å. Atoms tagged 0 stayed where the potentials put them, and those tagged 2 moved as one body. The undoped stacks' and crystalline oxides' values were calculated beforehand in our DFT code, with the same PAW files. A threshold shift is the vacuum step of a blank, which is the same stack with a layer of HfO₂, less this stack's. The learned potential is poor for open 4f shells, so it melted La in place of Nd, and only the DFT relaxation tells the two apart. There Nd is trivalent, with its 4f electrons held in the core, so their levels are left out of the gap.", "check_against_measurements": "This method missed its check: for six elements, differences between mean shifts were 0.32 V off, where 0.25 was allowed and predicting no change gives 0.44. That supports a large change's direction, and not its size. The other quantities are unchecked. No measured shift was compared for Nd. No measured shift was compared for Zr.", "limits": "There is no silicon channel, gate metal or fixed charge, and the layer was put at the interface by hand. The potentials have no explicit long-range electrostatics. PET-MAD's energies favour large dipoles more than r²SCAN's do, so it probably exaggerates differences between layers. The slab's free faces can set its gap. The melt's height is fixed by an assumed volume for each oxide, which the added thickness mostly repeats.", "note": "This is one small glass. Its step scatters from glass to glass by 0.6 to 1.2 V, depending on the layer, so only the mean of many is a prediction. A state's shares are as our DFT code divides it among the atoms, and another division would give other shares.", "caution": "Some of these results are doubtful; see the notes after them.", "zero_of_the_shifts": "The blank only adds HfO₂ to HfO₂, which should shift nothing, yet its vacuum step lies 0.26 ± 0.05 V from that of the stack with no layer, for an unknown cause. So the zero of these shifts is unsure by about that much, and those from the blank were mostly more negative than the measured ones. This layer's mean shift is negative from the blank and positive from the stack with no layer, so the calculation doesn't show which way it moves a threshold.", "threshold_shift_of_all_cells_V": {"mean": -0.208, "standard_error": 0.073, "cells": 128, "mean_from_the_stack_with_no_layer": 0.056}, "r2SCAN": {"vacuum_step_hafnia_less_silica_eV": -0.33, "slab_gap_eV": 4.25, "highest_filled_state_shares": {"Si": 0.0, "O": 0.95, "Hf": 0.04, "Zr": 0.0, "Nd": 0.0}, "lowest_empty_state_shares": {"Si": 0.01, "O": 0.32, "Hf": 0.11, "Zr": 0.52, "Nd": 0.04}, "threshold_shift_V": -0.522, "largest_force_left_eV_per_angstrom": 0.045, "dopants": {"Nd": {"effective_coordination_number": 4.81, "oxygen_bond_angstrom": 2.362, "share_of_its_oxygens_on_Si": 0.33, "share_of_its_oxygens_on_Hf": 0.44}, "Zr": {"effective_coordination_number": 5.7, "oxygen_bond_angstrom": 2.099, "share_of_its_oxygens_on_Si": 0.41, "share_of_its_oxygens_on_Hf": 0.48}}, "Si_O_Si_bridges": 42, "oxygens_on_one_Si": 12, "O_O_bonds": 0}, "structure_from_the_learned_potentials": {"cell_angstrom": [10.5, 10.5, 29.0], "elements": "Si O Si O O O O O O Si O O O O Si Si O Si O Si O O O O Si O Si Si O O Si O O Si Si Si O O O Si O Si O O O Si Si Si Si O O O O O O O O O O O Si Si O O Si O O Si O O O O O O O Hf Hf O O Hf O O O Hf O O Hf O Hf O O Hf O Hf O O Hf Hf O O Hf O O Hf O O O O Hf Hf Hf O O O O O Hf O Hf O O O O O O O O Hf Hf O O O Hf Hf Hf O O O O O O Hf Hf O Zr O O Zr O Zr O O Nd O Nd Zr O O O O O O Zr O Zr O O", "tags": "00010100001101010001111001111001111101100101001000011001000111011110001111212111112121212121211111221211212122221112212222211211122122121222122211111111111111111111111", "positions_angstrom": [[9.522, 5.212, 6.356], [1.116, 10.161, 7.566], [8.882, 2.516, 6.349], [2.566, 9.105, 11.725], [2.77, 6.05, 5.523], [4.874, 4.814, 16.322], [8.828, 3.955, 5.572], [6.67, 3.954, 8.922], [2.35, 8.626, 5.641], [1.227, 9.735, 5.976], [9.819, 5.338, 12.639], [9.637, 9.277, 12.827], [7.623, 1.512, 6.082], [4.189, 8.346, 9.927], [9.323, 7.994, 6.295], [3.379, 4.438, 9.09], [2.025, 3.406, 5.261], [4.542, 7.228, 8.806], [2.175, 1.933, 7.312], [3.116, 9.693, 13.181], [8.434, 1.313, 10.482], [0.903, 1.898, 9.48], [1.137, 7.065, 14.245], [5.944, 7.46, 7.988], [6.15, 8.318, 6.608], [1.799, 10.444, 13.841], [7.577, 7.377, 14.324], [10.404, 8.286, 9.324], [2.734, 0.072, 9.411], [8.635, 5.38, 7.723], [1.447, 2.0, 5.854], [7.824, 9.335, 10.703], [6.068, 2.229, 10.853], [8.734, 8.422, 11.756], [9.38, 4.174, 11.634], [1.442, 2.842, 10.682], [1.71, 0.561, 5.133], [4.223, 3.102, 9.323], [7.738, 7.531, 12.68], [3.375, 7.465, 6.092], [9.518, 6.581, 5.513], [7.466, 1.936, 11.663], [7.717, 8.217, 6.188], [4.26, 5.767, 9.494], [3.365, 7.484, 7.717], [2.111, 4.739, 6.237], [2.744, 9.113, 10.109], [8.258, 4.146, 8.698], [6.875, 0.624, 7.248], [3.033, 4.495, 7.532], [9.944, 7.774, 7.802], [7.058, 1.112, 12.954], [8.121, 3.326, 12.158], [5.924, 9.937, 6.7], [8.842, 2.826, 7.947], [10.063, 9.874, 9.557], [4.935, 7.755, 5.636], [0.576, 4.932, 6.735], [10.242, 9.147, 5.607], [1.514, 8.144, 9.593], [8.536, 10.406, 9.692], [5.761, 2.674, 9.344], [5.98, 1.523, 8.24], [9.67, 7.588, 10.631], [5.388, 5.06, 14.753], [9.041, 4.503, 10.072], [5.757, 0.689, 15.665], [1.67, 0.915, 8.464], [10.326, 1.927, 5.977], [8.086, 10.448, 8.093], [2.091, 4.267, 10.095], [3.472, 8.324, 13.97], [8.455, 1.192, 20.226], [1.453, 1.078, 20.159], [1.43, 4.675, 23.862], [1.523, 10.441, 18.236], [8.435, 6.12, 22.332], [4.274, 0.265, 13.054], [8.472, 8.777, 19.376], [10.052, 7.714, 19.771], [8.392, 6.344, 20.229], [6.56, 0.983, 18.183], [6.678, 2.285, 21.856], [10.136, 2.361, 19.744], [1.423, 2.232, 23.799], [8.926, 6.81, 14.995], [3.179, 3.528, 23.438], [3.215, 1.121, 18.218], [6.68, 3.534, 23.442], [1.206, 8.868, 19.457], [4.933, 9.926, 23.858], [3.133, 2.526, 19.709], [10.177, 7.527, 21.841], [3.199, 7.728, 19.697], [7.341, 8.803, 15.051], [6.762, 6.303, 18.24], [7.17, 10.16, 16.499], [4.876, 10.362, 18.624], [6.683, 10.254, 22.045], [8.436, 9.932, 23.856], [6.781, 2.351, 19.693], [3.183, 4.998, 22.047], [10.417, 1.18, 18.08], [6.712, 7.81, 19.59], [10.179, 10.254, 22.035], [4.924, 1.126, 20.224], [3.178, 2.277, 21.851], [4.907, 3.586, 19.83], [4.933, 0.869, 22.336], [10.183, 8.781, 23.425], [1.431, 0.866, 22.324], [10.172, 2.281, 21.845], [3.508, 2.477, 14.541], [10.355, 1.503, 14.26], [6.201, 8.953, 17.818], [8.431, 2.239, 23.808], [4.933, 6.117, 22.335], [8.483, 3.666, 20.058], [3.184, 8.78, 23.429], [6.693, 7.533, 21.85], [3.186, 7.526, 21.846], [3.185, 10.25, 22.038], [4.927, 4.678, 23.867], [0.964, 9.567, 16.376], [4.928, 8.911, 20.025], [1.432, 7.484, 23.794], [3.267, 9.1, 18.018], [8.424, 5.022, 18.616], [10.03, 2.29, 16.309], [8.442, 7.489, 23.807], [6.682, 5.005, 22.053], [3.077, 3.884, 17.97], [8.431, 0.873, 22.33], [1.432, 6.112, 22.328], [1.364, 5.128, 18.493], [4.926, 2.235, 23.812], [6.813, 3.799, 18.179], [4.938, 7.485, 23.805], [8.432, 4.683, 23.863], [10.182, 4.999, 22.042], [1.492, 6.386, 20.177], [6.688, 8.782, 23.434], [10.178, 3.529, 23.434], [1.434, 9.926, 23.849], [1.713, 2.191, 13.636], [1.449, 2.517, 16.024], [1.417, 5.41, 16.36], [5.065, 5.021, 18.423], [6.349, 6.334, 14.568], [10.327, 10.038, 14.577], [3.851, 5.449, 14.245], [0.169, 3.158, 11.622], [2.447, 6.423, 12.703], [3.118, 6.437, 18.147], [2.514, 7.749, 16.07], [10.303, 5.413, 14.661], [10.128, 6.334, 18.293], [8.979, 0.419, 15.998], [1.394, 3.636, 19.894], [5.898, 3.664, 14.165], [10.068, 3.729, 18.052], [1.533, 4.229, 13.934], [2.86, 4.023, 15.796], [4.876, 6.375, 20.09], [5.404, 1.65, 14.017], [9.303, 3.929, 15.515], [2.422, 2.146, 11.734]]}, "structure_after_r2SCAN": {"cell_angstrom": [10.5, 10.5, 29.0], "elements": "Si O Si O O O O O O Si O O O O Si Si O Si O Si O O O O Si O Si Si O O Si O O Si Si Si O O O Si O Si O O O Si Si Si Si O O O O O O O O O O O Si Si O O Si O O Si O O O O O O O Hf Hf O O Hf O O O Hf O O Hf O Hf O O Hf O Hf O O Hf Hf O O Hf O O Hf O O O O Hf Hf Hf O O O O O Hf O Hf O O O O O O O O Hf Hf O O O Hf Hf Hf O O O O O O Hf Hf O Zr O O Zr O Zr O O Nd O Nd Zr O O O O O O Zr O Zr O O", "tags": "00010100001101010001111001111001111101100101001000011001000111011110001111212111112121212121211111221211212122221112212222211211122122121222122211111111111111111111111", "positions_angstrom": [[9.522, 5.212, 6.356], [1.116, 10.161, 7.566], [8.882, 2.516, 6.349], [2.384, 8.935, 11.637], [2.77, 6.05, 5.523], [4.662, 4.649, 15.985], [8.828, 3.955, 5.572], [6.67, 3.954, 8.922], [2.35, 8.626, 5.641], [1.227, 9.735, 5.976], [9.803, 5.364, 12.507], [9.472, 9.126, 12.677], [7.623, 1.512, 6.082], [4.176, 8.367, 9.895], [9.323, 7.994, 6.295], [3.379, 4.452, 9.09], [2.025, 3.406, 5.261], [4.542, 7.228, 8.806], [2.175, 1.933, 7.312], [2.948, 9.584, 13.062], [8.406, 1.233, 10.512], [0.865, 1.92, 9.421], [0.787, 7.13, 14.131], [5.944, 7.46, 7.988], [6.15, 8.318, 6.608], [1.644, 10.396, 13.653], [7.314, 7.246, 14.067], [10.396, 8.26, 9.302], [2.699, 0.058, 9.427], [8.635, 5.38, 7.723], [1.447, 2.0, 5.854], [7.751, 9.215, 10.55], [6.061, 2.221, 10.844], [8.614, 8.269, 11.603], [9.359, 4.134, 11.6], [1.435, 2.848, 10.62], [1.71, 0.561, 5.133], [4.216, 3.112, 9.32], [7.584, 7.344, 12.434], [3.375, 7.465, 6.092], [9.518, 6.581, 5.513], [7.439, 1.888, 11.674], [7.717, 8.217, 6.188], [4.258, 5.773, 9.488], [3.365, 7.484, 7.717], [2.111, 4.739, 6.237], [2.698, 9.062, 10.053], [8.258, 4.146, 8.698], [6.875, 0.624, 7.248], [3.033, 4.495, 7.532], [9.944, 7.774, 7.802], [6.974, 1.048, 12.93], [8.132, 3.268, 12.153], [5.924, 9.937, 6.7], [8.842, 2.826, 7.947], [10.062, 9.841, 9.581], [4.935, 7.755, 5.636], [0.576, 4.932, 6.735], [10.242, 9.147, 5.607], [1.505, 8.084, 9.482], [8.522, 10.356, 9.681], [5.756, 2.677, 9.341], [5.98, 1.523, 8.24], [9.645, 7.489, 10.538], [5.122, 4.949, 14.413], [9.047, 4.477, 10.052], [5.453, 0.575, 15.411], [1.67, 0.915, 8.464], [10.326, 1.927, 5.977], [8.086, 10.448, 8.093], [2.068, 4.296, 10.072], [3.26, 8.225, 13.875], [8.225, 1.05, 19.867], [1.217, 0.923, 19.814], [1.189, 4.53, 23.507], [1.297, 10.307, 17.958], [8.194, 5.975, 21.977], [4.145, 0.091, 12.804], [8.222, 8.64, 19.041], [9.794, 7.572, 19.422], [8.146, 6.201, 19.87], [6.346, 0.831, 17.855], [6.437, 2.139, 21.501], [9.891, 2.224, 19.406], [1.183, 2.087, 23.445], [8.608, 6.68, 14.838], [2.938, 3.382, 23.084], [2.981, 0.989, 17.873], [6.439, 3.389, 23.088], [0.968, 8.706, 19.138], [4.692, 9.781, 23.504], [2.903, 2.385, 19.37], [9.936, 7.382, 21.486], [2.971, 7.586, 19.368], [7.014, 8.688, 14.712], [6.511, 6.159, 17.888], [6.911, 10.032, 16.17], [4.643, 10.225, 18.282], [6.442, 10.109, 21.691], [8.195, 9.787, 23.502], [6.544, 2.207, 19.346], [2.942, 4.853, 21.692], [10.212, 1.064, 17.732], [6.469, 7.665, 19.246], [9.939, 10.108, 21.68], [4.684, 0.989, 19.869], [2.937, 2.132, 21.496], [4.667, 3.449, 19.491], [4.692, 0.724, 21.982], [9.942, 8.636, 23.07], [1.19, 0.721, 21.969], [9.931, 2.136, 21.49], [3.288, 2.367, 14.335], [10.122, 1.363, 14.008], [5.964, 8.807, 17.474], [8.19, 2.094, 23.453], [4.692, 5.972, 21.98], [8.237, 3.529, 19.703], [2.944, 8.634, 23.074], [6.452, 7.387, 21.495], [2.946, 7.381, 21.491], [2.944, 10.105, 21.683], [4.686, 4.533, 23.512], [0.751, 9.388, 16.132], [4.696, 8.773, 19.688], [1.192, 7.339, 23.439], [3.028, 8.968, 17.714], [8.172, 4.879, 18.261], [9.768, 2.157, 15.993], [8.202, 7.343, 23.452], [6.441, 4.86, 21.698], [2.829, 3.752, 17.661], [8.19, 0.728, 21.975], [1.191, 5.967, 21.973], [1.108, 4.976, 18.206], [4.685, 2.09, 23.458], [6.569, 3.646, 17.831], [4.697, 7.34, 23.45], [8.191, 4.538, 23.509], [9.941, 4.854, 21.688], [1.253, 6.235, 19.831], [6.447, 8.637, 23.08], [9.938, 3.383, 23.08], [1.193, 9.781, 23.494], [1.447, 2.128, 13.458], [1.184, 2.436, 15.704], [1.195, 5.345, 16.094], [4.828, 4.883, 18.095], [6.072, 6.223, 14.245], [10.176, 9.871, 14.394], [3.581, 5.367, 13.962], [0.151, 3.114, 11.572], [2.063, 6.379, 12.571], [2.913, 6.296, 17.82], [2.287, 7.614, 15.873], [10.088, 5.382, 14.588], [9.88, 6.199, 17.94], [8.753, 0.237, 15.712], [1.158, 3.482, 19.586], [5.634, 3.586, 13.759], [9.852, 3.604, 17.738], [1.318, 4.188, 13.755], [2.652, 3.932, 15.519], [4.647, 6.232, 19.752], [5.16, 1.553, 13.762], [9.044, 3.836, 15.267], [2.406, 2.111, 11.635]]}, "notes_on_the_results": {"known_limit": "Where our DFT code holds a lanthanide's 4f shell in the core, it uses pslibrary's PAW files with an added f projector. That projector was set by agreement with VASP, so a repeat in VASP isn't wholly independent. "}, "run_times": ["melt and quench of 2 cells with the learned potential PET-MAD, 64 runs (167 atoms): 2,151 to 5,577 s each on 4 vCPUs (AMD EPYC, Intel Xeon).", "r²SCAN relaxation in our DFT code, 128 runs (167 atoms): 138 to 775 s each on 16 vCPUs (AMD EPYC, Intel Xeon).", "HSE06 single point in our DFT code, 4 runs (167 atoms): 468 to 963 s each on 16 vCPUs (AMD EPYC, Intel Xeon)."]}